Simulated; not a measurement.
{"formula": "CsAcF4", "space_group": "P4/mmm", "property": "refractive index and optical absorption", "method": {"name": "r²SCAN by independent particles, moved to HSE06's gap, without excitons, local fields, phonons or spin–orbit coupling", "program": "dft", "known_error": "In our tests on 54 crystals with direct gaps over 1.2 eV, it missed the refractive index measured below the gap by 3% on average, while Abbe numbers were about a quarter too high, and absorption near the edge was often only half the measured."}, "notes": ["The onsets rest on HSE06's gap, which is too narrow in such halides, and leave out excitons, which lower a real edge and so take back part of that error. In our tests on five, that gap lay from 1.5 eV under the measured edge of absorption to 0.3 above it.", "The remaining notes are on the crystal's structure and ground state.", "The gap of a halide in r²SCAN is typically 25 to 35% too narrow, by our tests."], "caution": "Some of these results are doubtful; see the notes after them.", "structure": {"cell": {"a": 4.254, "c": 6.999}, "sites": [["Cs", "1a", 0, 0, 0], ["Ac", "1d", 0.5, 0.5, 0.5], ["F", "4i", 0, 0.5, 0.3042]], "relaxed_in": "r²SCAN", "starting_structure": "a calculated one from the Open Quantum Materials Database"}, "values": {"refractive_index_at_long_wavelengths": 1.51, "electronic_permittivity": 2.29, "refractive_index_at_589_nm": 1.52, "refractive_index_at_589_nm_by_polarisation": {"across c": 1.53, "along c": 1.52}, "birefringence_at_long_wavelengths": 0.007, "birefringence_at_589_nm": 0.008, "abbe_number": 91, "onset_of_direct_absorption_at_1_per_μm_eV": 8.26, "onset_above_band_gap_eV": 0.21, "onset_of_direct_absorption_at_10_per_μm_eV": 9.63, "direct_absorption_at_589_nm_per_μm": 0, "efficiency_of_an_ideal_solar_cell_0.5_μm_thick_by_direct_absorption_percent": 0.0}, "ground_state": {"method": "r²SCAN", "program": "dft", "energy_above_hull_meV_per_atom": 25, "magnetic_order": "none"}, "notes_on_the_results": {"notes": ["Every transition is moved up by 1.25 eV, which makes the least direct gap 8.22 eV, as in HSE06. The band gap in HSE06 is 8.05 eV, and without phonons nothing is absorbed between the two.", "The transition across r²SCAN's least direct gap, at Γ, is allowed: its Kane energy 2|p|²/m is 1.28 eV, as a mean over polarisations (0.00 across c and 3.9 along c). Another strong transition lies only 0.04 eV higher, and isn't counted.", "The polarisations' onsets lie close together: their spread, from where one reaches 1 per μm to where all do, is 0.05 eV.", "Up to 15 eV, the mean ε₂, smoothed by 0.1 eV, has peaks of 1.2 at 10.7 eV and 4.1 at 12.9 eV.", "Spin–orbit coupling, which is left out, narrows the least direct gap by 0.24 eV, and may move the onsets by as much.", "The remaining notes are on the crystal's structure and ground state.", "The crystal lies 25 meV per atom above another structure of this formula, one built by analogy with a form of KLaF₄, in space group Pnma."]}, "run_times": {"this_property": ["HSE06 single point with band energies (6 atoms, 75 k-points, bands at 5 k-points): 9 s on 16 vCPUs (Intel Xeon).", "r²SCAN single point with independent-particle optics, 2 runs (6 atoms, 128 k-points): 10 s (1 k-point for the optics, 30 empty bands) and 1.8 min (41 empty bands, k·p interpolation between the k-points) on 4 vCPUs (AMD EPYC).", "Together these used 10 vCPU-minutes."]}}